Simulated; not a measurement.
{"formula": "CaAuAl3", "space_group": "I4mm", "property": "electric field gradients and quadrupole couplings", "method": {"name": "r²SCAN", "program": "dft", "known_error": "These runs use's own PAW data, which differ from the ground state's."}, "notes": ["The gradients are for atoms at rest. Vzz is the tensor's principal value of largest size. A coupling is the size of eQVzz/h, for the isotope's tabulated quadrupole moment Q (Stone, IAEA, INDC(NDS)-0833, 2021). A site's number counts its element's sites in the structure's order.", "Spin–orbit coupling is left out, which can move the gradients at and beside Au. In our tests it moved some heavy elements' by next to nothing, and Bi's in Bi₂Se₃ by over half."], "caution": "Some of these results are doubtful; see the notes after them.", "structure": {"cell": {"a": 4.182, "c": 11.517}, "sites": [["Ca", "2a", 0, 0, 0], ["Au", "2a", 0, 0, 0.3903], ["Al", "2a", 0, 0, 0.6095], ["Al", "4b", 0, 0.5, 0.2547]], "relaxed_in": "r²SCAN", "starting_structure": "a calculated one from the Materials Project"}, "values": {"sites": {"Ca": {"Vzz_1e21_V_per_m2": 1.86, "asymmetry": 0.0, "isotope": "43Ca", "quadrupole_coupling_size_MHz": 1.84, "highest_NQR_line_MHz": 0.394}, "Au": {"Vzz_1e21_V_per_m2": -15.0, "asymmetry": 0.0, "Vzz_axis": "along c (towards a neighbouring Al)", "isotope": "197Au", "quadrupole_coupling_size_MHz": 199, "highest_NQR_line_MHz": 99.3}, "Al1": {"Vzz_1e21_V_per_m2": -1.35, "asymmetry": 0.0, "isotope": "27Al", "quadrupole_coupling_size_MHz": 4.8, "highest_NQR_line_MHz": 1.44}, "Al2": {"Vzz_1e21_V_per_m2": -1.01, "asymmetry": 0.08, "isotope": "27Al", "quadrupole_coupling_size_MHz": 3.6, "highest_NQR_line_MHz": 1.08}}}, "ground_state": {"method": "r²SCAN", "program": "dft", "energy_above_hull_meV_per_atom": 0, "magnetic_order": "none"}, "notes_on_the_results": {"notes": ["At Au, a coarser mesh of k-points changes the gradient by 6%.", "By Löwdin's projections in the DFT code, Au's d orbitals hold 9.57 electrons, and dxy + dx²−y² − (dxz + dyz)/2 − dz² is +0.02, with z along the axis of Vzz. These counts move charge from anions to cations, so they compare only between sites with like neighbours, and to about 0.03 electron. A positive imbalance makes Vzz more positive, but uneven p orbitals, which aren't counted, often outweigh it.", "The gradient at Au is less sure than the known error says. Those of linear gold(I) were 11 to 38% too small, and those of square-planar gold(III) up to 1.9 mm/s off, most of all where the measured one is near zero.", "At Ca, Al1 and Al2, a coarser mesh of k-points may change the gradient by up to a quarter, or by 0.04 × 10²¹ V/m² where it is small."]}, "run_times": {"this_property": ["r²SCAN single point with electric field gradients (5 atoms, 4,000 k-points): 44 s on 4 vCPUs (Intel Xeon).", "r²SCAN single point with electric field gradients on a coarser k-mesh as a check (5 atoms, 1,944 k-points): 31 s on 4 vCPUs (Intel Xeon).", "r²SCAN single point (5 atoms, 864 k-points): 12 s on 4 vCPUs (AMD EPYC).", "Together these used 5.8 vCPU-minutes."]}}